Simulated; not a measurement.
{"formula": "SrGaBi2", "space_group": "P4/nmm", "property": "orbital make-up of the electronic states", "method": {"name": "r²SCAN+rVV10, with Löwdin's projections of the states", "program": "our DFT code", "known_error": "In our tests on 61 crystals, our DFT code and VASP agreed within 0.05 eV on a centre and 1 point on a share nine times in ten, but another choice of orbitals often changes a share by 10 to 60% of itself, and typically moves a centre by 0.1 eV, or by 0.3 for an early metal's d and 0.7 for a metal's p."}, "notes": ["Our DFT code projects the states on free atoms' orbitals, made orthogonal by Löwdin's method, and our own script averages over energy, so counts and shares are approximate.", "A shell's centre is the mean energy of the middle 80% of its filled states, over all its element's atoms, and its marks are the means around their 10% and 90% points. Its count includes its share of the bonds, so a formally empty shell has one too.", "Energies are from the Fermi level, and states are counted down to −17 eV. A shell may have gaps between its marks, so its centre is a mean and needn't be a level. Weight in a distant band can pull a mark far out, and the centre too.", "Densities of states are of both spins, and are converged to about 5%, except beside narrow peaks and in dips. Those at the Fermi level are averaged over about 0.1 eV, so beside a steep edge they take in its tail.", "The rest of the states lies in shells that aren't named, such as most elements' outer s, or in no orbital, as between the atoms. Most metals' empty p shells aren't projected on, so their neighbours' counts and shares take in part of that weight.", "The empty d shell of Sr is projected on for the shares, and not for the counts.", "The d shell of Sr is wide enough to take in part of the neighbours' states, so its weight at the Fermi level can be too high.", "These states are calculated without spin–orbit coupling, which would split Bi 6p."], "structure": {"origin_choice": 2, "cell": {"a": 4.803, "c": 10.501}, "sites": [["Sr", "2c", 0.25, 0.25, 0.2576], ["Ga", "2a", 0.75, 0.25, 0], ["Bi", "2b", 0.75, 0.25, 0.5], ["Bi", "2c", 0.25, 0.25, 0.8453]], "relaxed_in": "r²SCAN+rVV10", "starting_structure": "a calculated one from the Alexandria database"}, "values": {"filled_shells": {"Ga 4s": {"electrons_per_atom": 1.4, "centre_eV": -5.83, "lower_mark_eV": -9.6, "upper_mark_eV": -1.3}, "Ga 4p": {"electrons_per_atom": 1.9, "centre_eV": null, "lower_mark_eV": null, "upper_mark_eV": -1.0}, "Bi 6s": {"electrons_per_atom": 1.8, "centre_eV": -10.87, "lower_mark_eV": -12.1, "upper_mark_eV": -6.5}, "Bi 6p": {"electrons_per_atom": 3.6, "centre_eV": -2.47, "lower_mark_eV": -5.6, "upper_mark_eV": -0.7}}, "states_at_the_fermi_level_per_eV_per_atom": 0.31, "mean_states_per_eV_per_atom_in_ranges_from_the_fermi_level": {"−1.5 to 0 eV": 0.48, "−0.3 to 0 eV": 0.3, "0 to 0.3 eV": 0.36, "0 to 1.5 eV": 0.39}, "shares_at_the_fermi_level_percent": {"Bi 6p": 47, "Ga 4p": 18, "Sr 4d": 14, "Ga 4s": 10, "Bi 6s": 5, "the rest": 5}, "states_at_the_fermi_level_per_eV_per_atom_of_its_element": {"Sr 4d": 0.18, "Ga 4s": 0.13, "Ga 4p": 0.23, "Bi 6s": 0.034, "Bi 6p": 0.29}}, "ground_state": {"method": "r²SCAN+rVV10", "program": "our DFT code", "energy_above_hull_meV_per_atom": 90, "magnetic_order": "none"}, "notes_on_the_results": {"notes": ["Part of Ga 4p lies far down, among the s bands, which pull its lower mark down to −11.7 eV, and can pull its centre too, which comes out at −4.13 eV, so neither is given as a value.", "Within 1.5 eV of the Fermi level the density of states, per eV and atom and averaged over about 0.1 eV, is highest (0.88) at the lower end of that range. Within 1.5 eV of the Fermi level it is lowest (0.31) at −0.20 eV."]}, "run_times": {"this_property": ["Our DFT code, r²SCAN+rVV10 single point with density of states, 2 runs (8 atoms, 256 k-points, 1,372-point k-mesh for the density of states): 27 to 42 s each on 16 vCPUs (Intel Xeon).", "Of these, the runs added for the analysis of the shells (methods run: r²SCAN+rVV10) used 11 vCPU-minutes.", "Of these, the runs added for the analysis of the Fermi level (methods run: r²SCAN+rVV10) used 7.2 vCPU-minutes.", "A calculation may also rest on runs that weren't added for it."]}}